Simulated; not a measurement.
{"formula": "BaCaAu4Bi2", "space_group": "R-3m", "property": "Mössbauer parameters", "of": {"nucleus": "197Au"}, "method": {"name": "r²SCAN+rVV10", "program": "dft", "known_error": "Those of linear gold(I) were 11 to 38% too small, and those of square-planar gold(III) up to 1.9 mm/s off, most of all where the measured one is near zero."}, "notes": ["Spin–orbit coupling is left out, which can move the gradients at and beside Au and Bi. In our tests it moved some heavy elements' by next to nothing, and Bi's in Bi₂Se₃ by over half.", "The line was fitted to shifts from −1.47 to +2.45 mm/s, so one outside that range may be further off."], "structure": {"cell": {"a": 5.034, "c": 27.338}, "sites": [["Ba", "3a", 0, 0, 0], ["Ca", "3b", 0, 0, 0.5], ["Au", "6c", 0, 0, 0.1345], ["Au", "6c", 0, 0, 0.393], ["Bi", "6c", 0, 0, 0.2446]], "relaxed_in": "r²SCAN+rVV10", "starting_structure": "a calculated one from the Alexandria database"}, "values": {"sites": {"Au1": {"isomer_shift_mm_per_s": null, "quadrupole_splitting_mm_per_s": -0.82, "Vzz_1e21_V_per_m2": -7.69, "asymmetry": 0, "Vzz_axis": "along c (towards a neighbouring Bi)"}, "Au2": {"isomer_shift_mm_per_s": null, "quadrupole_splitting_mm_per_s": 2.15, "Vzz_1e21_V_per_m2": 20.2, "asymmetry": 0, "Vzz_axis": "along c (towards a neighbouring Ca)"}}}, "ground_state": {"method": "r²SCAN+rVV10", "program": "dft", "energy_above_hull_meV_per_atom": 136, "magnetic_order": "none"}, "notes_on_the_results": {"notes": ["The parameters are for atoms at rest. Velocities are for the γ ray of 77.3 keV. The splitting has the sign of eQVzz, for the ground level's tabulated quadrupole moment Q of +547 mb (Stone, IAEA, INDC(NDS)-0833, 2021). A site's number counts its element's sites in the structure's order.", "At Au1 the isomer shift comes out as +3.69 mm/s.", "At Au2 the isomer shift comes out as +5.62 mm/s.", "By Löwdin's projections in the DFT code, Au1's d orbitals hold 9.74 electrons, and dxy + dx²−y² − (dxz + dyz)/2 − dz² is 0.00, with z along the axis of Vzz; Au2's d orbitals hold 9.72 electrons, and dxy + dx²−y² − (dxz + dyz)/2 − dz² is −0.01, with z along the axis of Vzz. These counts move charge from anions to cations, so they compare only between sites with like neighbours, and to about 0.03 electron. A positive imbalance makes Vzz more positive, but uneven p orbitals, which aren't counted, often outweigh it.", "The isomer shift is against a source in Pt, from the density at the nucleus by a straight line that is fitted to the measured shifts of 12 sites. It misses those by nearly a fifth of their range, so the shift isn't given as a value."]}, "run_times": {"this_property": ["r²SCAN+rVV10 single point with electric field gradients (8 atoms, 2,048 k-points): 2.4 min on 4 vCPUs (Intel Xeon).", "r²SCAN+rVV10 single point with electric field gradients on a coarser k-mesh as a check (8 atoms, 1,323 k-points): 66 s on 4 vCPUs (Intel Xeon).", "r²SCAN+rVV10 single point (8 atoms, 500 k-points): 21 s on 4 vCPUs (AMD EPYC).", "Together these used 15 vCPU-minutes."]}}